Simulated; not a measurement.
{"formula": "Sr2HfZrAs4", "space_group": "P2/m", "property": "band gap", "method": {"name": "HSE06, without phonons or spin–orbit coupling, but for the values that name the coupling", "program": "dft", "known_error": "In our tests HSE06 closed several narrow gaps, of up to 0.3 eV, and an optical one of 0.75 eV. A zero can also be false where the real crystal has a lower symmetry."}, "values": {"band_gap_eV": 0.0, "band_gap_with_spin_orbit_eV": 0.0}, "structure": {"cell": {"a": 6.98, "b": 4.029, "c": 7.429, "beta": 108.24}, "sites": [["Sr", "1a", 0, 0, 0], ["Sr", "1e", 0.5, 0.5, 0], ["Hf", "1f", 0, 0.5, 0.5], ["Zr", "1g", 0.5, 0, 0.5], ["As", "2m", 0.2351, 0, 0.7111], ["As", "2n", 0.2606, 0.5, 0.2878]], "relaxed_in": "r²SCAN", "starting_structure": "a calculated one from the Alexandria database"}, "ground_state": {"method": "r²SCAN", "program": "dft", "energy_above_hull_meV_per_atom": 0, "band_gap_eV": 0.0, "band_gap_with_spin_orbit_eV": 0.0, "magnetic_order": "none"}, "notes_on_the_results": {"notes": ["The valence and conduction bands overlap, by at least 0.59 eV.", "When HSE06 is made self-consistent with spin–orbit coupling, any gap is still under 0.05 eV."]}, "run_times": {"this_property": ["HSE06 single point with band energies (8 atoms, 80 k-points, bands at 5 k-points): 25 s on 16 vCPUs (AMD EPYC).", "HSE06+SOC single point with band energies (8 atoms, 80 k-points, bands at 1 k-point): 2.4 min on 32 vCPUs (AMD EPYC).", "Together these used 85 vCPU-minutes."]}}